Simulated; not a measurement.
{"formula": "Co2Ni7", "space_group": "P-31m", "property": "surface energy and work function", "of": {"face": "(1 0 -1 1)", "termination": "half a plane of Ni, with CoNi2 at 1.05 Å beneath it as cut"}, "method": {"name": "r²SCAN on a slab", "program": "dft", "known_error": "In our r²SCAN tests on four faces of Fe and Ni, work functions were 0.25 to 1.0 eV too low, and Fe's mean surface energy matched measurement; other magnets' are untested."}, "notes": ["The slab was started in the crystal's magnetic order, and no other was tried at the face.", "The surface stress is rough: in our test on one face of a metal, it went from 0.8 to 1.9 N/m with the mesh and the thickness.", "The moments are sizes, for each element's outermost atoms, however deep those lie. Each is within a sphere whose radius is about 0.4 of its atom's shortest bond, so a change in that bond at the face changes the value by that alone.", "The cut leaves half of one plane on each side, and a face that ends in a whole plane can have very different values.", "The cut breaks 43.1 Ni–Ni (2.45 to 2.48 Å), 23.2 Co–Ni (2.46 Å) and 3.3 Co–Co (2.46 Å) bonds per nm², for the two new faces together.", "The slab is bare and stoichiometric. A learned potential (PET-OMat) chose its cut and starting positions, from which r²SCAN relaxed it. A reconstruction may have been missed, and no other thickness was tried.", "The remaining notes are on the crystal's structure and ground state.", "r²SCAN puts the magnetic metals Cr, Fe and Co too low in energy beside many of their compounds, so one that has been made can seem unstable, most of all where that element is among its competing phases.", "r²SCAN can give a metal moments that are too large, or that the real one lacks, and can choose the wrong order."], "values": {"surface_energy_J_per_m2": 2.65, "work_function_eV": 4.66, "tensile_surface_stress_averaged_over_directions_N_per_m": 2.0, "outer_atoms_move_out_from_slab_middle_A": {"Ni": -0.13}, "moment_within_spheres_of_topmost_atoms_μB": {"Ni": 0.87, "Co": 2.09}, "their_moment_within_spheres_in_the_crystal_μB": {"Ni": 0.79, "Co": 1.99}}, "structure": {"cell": {"a": 4.256, "c": 6.049}, "sites": [["Co", "2c", "1/3", "2/3", 0], ["Ni", "1a", 0, 0, 0], ["Ni", "6k", 0.3355, 0, 0.3322]], "relaxed_in": "r²SCAN", "starting_structure": "a calculated one from the Alexandria database", "slab": {"atoms": 72, "thickness_A": 12.6, "surface_cell": {"a": 7.4, "b": 8.51, "gamma": 73.3}}}, "ground_state": {"method": "r²SCAN", "program": "dft", "energy_above_hull_meV_per_atom": 13, "magnetic_order": "ferromagnetic"}, "notes_on_the_results": {"notes": ["Another cut of this face gives 2.62 J/m²."]}, "run_times": {"this_property": ["The learned potential PET-OMat, first guess at the structure, which DFT may not use (9 atoms): 9 s on 4 vCPUs (AMD EPYC).", "The learned potential PET-OMat, screening and relaxations of candidate slabs, 3 runs (at most 96 atoms): from 45 s (1 face) to 91 s (13 faces) on 16 vCPUs, summing to 3.5 min.", "r²SCAN relaxation in a fixed cell, 5 runs (spin-polarised, cell with vacuum): from 15 s (18 atoms, 81 k-points, 4 steps) to 6.3 min (54 atoms, 25 k-points, 6 steps) on 16 vCPUs (AMD EPYC), summing to 17 min.", "r²SCAN single point, 8 runs (spin-polarised): from 36 s (18 atoms, 169 k-points, cell with vacuum) to 7.3 min (54 atoms, 64 k-points, cell with vacuum) on 16 vCPUs, summing to 26 min.", "r²SCAN single point, 2 runs (9 atoms, spin-polarised): 55 s (1,859 k-points) and 10 min (2,184 k-points) on 4 vCPUs (Intel Xeon).", "Together these used 13 vCPU-hours.", "These runs were for 5 cuts of its faces together."]}}